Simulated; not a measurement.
{"formula": "LaMgZn2Ga2", "space_group": "P-3m1", "property": "orbital make-up of the electronic states", "method": {"name": "r²SCAN, with Löwdin's projections of the states", "program": "our DFT code", "known_error": "In our tests on 61 crystals, our DFT code and VASP agreed within 0.05 eV on a centre and 1 point on a share nine times in ten, but another choice of orbitals often changes a share by 10 to 60% of itself, and typically moves a centre by 0.1 eV, or by 0.3 for an early metal's d and 0.7 for a metal's p."}, "notes": ["Our DFT code projects the states on free atoms' orbitals, made orthogonal by Löwdin's method, and our own script averages over energy, so counts and shares are approximate.", "A shell's centre is the mean energy of the middle 80% of its filled states, over all its element's atoms, and its marks are the means around their 10% and 90% points. Its count includes its share of the bonds, so a formally empty shell has one too.", "In our tests against measurement (in arXiv:1505.05245 and arXiv:2007.11150), r²SCAN put the d states of Zn and Cd 1.6 to 3.2 eV too high.", "Energies are from the Fermi level, and states are counted down to −12 eV, or −17 for La 5d, Zn 3d, Ga 4s and Ga 4p. A shell may have gaps between its marks, so its centre is a mean and needn't be a level. Weight in a distant band can pull a mark far out, and the centre too.", "Densities of states are of both spins, and are converged to about 5%, except beside narrow peaks and in dips. Those at the Fermi level are averaged over about 0.1 eV, so beside a steep edge they take in its tail.", "The rest of the states lies in shells that aren't named, such as most elements' outer s, or in no orbital, as between the atoms. Most metals' empty p shells aren't projected on, so their neighbours' counts and shares take in part of that weight.", "The d shell of La is wide enough to take in part of the neighbours' states, so its weight in the filled states and at the Fermi level can be too high.", "The f shell of La is empty in the free atom, so its count is mixed in from other states, and its weight in the filled states and at the Fermi level depends much on the projection."], "values": {"filled_shells": {"La 5d": {"electrons_per_atom": 2.5, "centre_eV": -2.03, "lower_mark_eV": -6.5, "upper_mark_eV": -0.3}, "La 4f": {"electrons_per_atom": 0.1, "centre_eV": -1.38, "lower_mark_eV": -4.7, "upper_mark_eV": -0.1}, "Zn 3d": {"electrons_per_atom": 9.9, "centre_eV": -7.57, "lower_mark_eV": -7.9, "upper_mark_eV": -7.3}, "Ga 4s": {"electrons_per_atom": 1.4, "centre_eV": -6.49, "lower_mark_eV": -8.7, "upper_mark_eV": -2.9}, "Ga 4p": {"electrons_per_atom": 3.1, "centre_eV": -2.39, "lower_mark_eV": -6.1, "upper_mark_eV": -0.6}}, "states_at_the_fermi_level_per_eV_per_atom": 0.4, "mean_states_per_eV_per_atom_in_ranges_from_the_fermi_level": {"−1.5 to 0 eV": 0.48, "−0.3 to 0 eV": 0.38, "0 to 0.3 eV": 0.34, "0 to 1.5 eV": 0.35}, "shares_at_the_fermi_level_percent": {"Ga 4p": 46, "La 5d": 34, "La 4f": 5, "Ga 4s": 2, "Zn 3d": 1, "the rest": 12}, "states_at_the_fermi_level_per_eV_per_atom_of_its_element": {"La 5d": 0.81, "La 4f": 0.12, "Zn 3d": 0.014, "Ga 4s": 0.018, "Ga 4p": 0.55}}, "structure": {"cell": {"a": 4.356, "c": 7.27}, "sites": [["La", "1a", 0, 0, 0], ["Mg", "1b", 0, 0, 0.5], ["Zn", "2d", "1/3", "2/3", 0.3016], ["Ga", "2d", "1/3", "2/3", 0.7246]], "relaxed_in": "r²SCAN", "starting_structure": "a calculated one from the Alexandria database"}, "ground_state": {"method": "r²SCAN", "program": "our DFT code", "energy_above_hull_meV_per_atom": 26, "magnetic_order": "none"}, "notes_on_the_results": {"notes": ["Within 1.5 eV of the Fermi level the density of states, per eV and atom and averaged over about 0.1 eV, is highest (0.68) at the upper end of that range. Within 1.5 eV of the Fermi level it is lowest (0.14) at +0.50 eV."]}, "run_times": {"this_property": ["Our DFT code, r²SCAN single point with density of states (6 atoms, 500 k-points, 2,601-point k-mesh for the density of states): 12 s on 16 vCPUs (AMD EPYC)."]}}